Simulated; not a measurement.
{"formula": "AgSnSiSe4", "space_group": "I-4", "property": "magnetic ground state among collinear orders", "method": {"name": "r²SCAN+rVV10", "program": "dft", "known_error": "On metals with no moment on V to Ni or in an f shell in our tests, it told rightly whether a magnet has a net moment or is an antiferromagnet in 4 of 7, gave moments to 7 of 18 that have no magnetic order, and made weak magnets' moments several times too large. Its competing phases and elements may have used any of our builds. Put on one zero, their energies agreed within 0.13 meV per atom in nine of ten, but about one magnetic run in fifty ended in another state."}, "notes": ["The moments are spins alone, and a site's is that within a sphere whose radius is about 0.4 of its atom's shortest bond.", "The values with spin–orbit coupling rest on a further run, with no atom moved and the spins started along c. All the others leave it out."], "caution": "Some of these results are doubtful; see the notes after them.", "structure": {"cell": {"a": 6.178, "c": 10.38}, "sites": [["Ag", "2a", 0, 0, 0], ["Sn", "2b", 0, 0, 0.5], ["Si", "2c", 0, 0.5, 0.25], ["Se", "8g", 0.2234, 0.2601, 0.1493]], "relaxed_in": "r²SCAN+rVV10", "starting_structure": "a calculated one from the Alexandria database"}, "values": {"magnetic_order": "ferromagnetic", "kind_of_order_is_decided_in_this_method": false, "net_moment_μB_per_formula_unit": 0.59, "magnetisation_T": 0.035, "site_moments_μB": {"Sn": 0.08, "Se": 0.06}, "spin_polarisation_at_fermi_level_percent": -11, "with_spin_orbit": {"net_spin_moment_μB_per_formula_unit": 0.7}, "without_it_on_the_same_k_points": {"net_spin_moment_μB_per_formula_unit": 0.71}, "list_of_orders": [{"order": "parallel spins", "energy_meV_per_magnetic_atom": 0}, {"order": "no moments", "energy_meV_per_magnetic_atom": 1.8}]}, "ground_state": {"method": "r²SCAN+rVV10", "program": "dft", "energy_above_hull_meV_per_atom": 120}, "notes_on_the_results": {"notes": ["By their coarse meshes of k-points, the list's energies can be several meV off.", "The polarisation is averaged over about 0.1 eV, and is negative since it favours the minority spin.", "In a separate calculation of its elastic constants at 0 K, a strain lowered the structure's energy, so it came out mechanically unstable. These values are for it undistorted.", "The magnetic order is undecided, since no order with opposed spins was tried. The values are for parallel spins. DFT often gives a metal weak moments that the real one lacks, so this one's may not be real.", "This is the lowest state found from two collinear starts. The list's distances and energies, per Sn or Se atom, are from rougher runs with fewer k-points, on the structure relaxed from parallel spins. With the full k-points, and relaxed only where that promised a gain, the best other state lies 1.6 meV per Sn or Se atom higher.", "It isn't a half-metal: the majority spin has a gap of 1.08 eV, but the Fermi level lies 0.24 eV below it."]}}